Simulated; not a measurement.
{"formula": "Mg2In6Ga", "space_group": "C2/m", "property": "orbital make-up of the electronic states", "method": {"name": "r²SCAN, with Löwdin's projections of the states", "program": "our DFT code", "known_error": "In our tests on 61 crystals, our DFT code and VASP agreed within 0.05 eV on a centre and 1 point on a share nine times in ten, but another choice of orbitals often changes a share by 10 to 60% of itself, and typically moves a centre by 0.1 eV, or by 0.3 for an early metal's d and 0.7 for a metal's p."}, "notes": ["Our DFT code projects the states on free atoms' orbitals, made orthogonal by Löwdin's method, and our own script averages over energy, so counts and shares are approximate.", "A shell's centre is the mean energy of the middle 80% of its filled states, over all its element's atoms, and its marks are the means around their 10% and 90% points. Its count includes its share of the bonds, so a formally empty shell has one too.", "Energies are from the Fermi level, and states are counted down to −17 eV. A shell may have gaps between its marks, so its centre is a mean and needn't be a level. Weight in a distant band can pull a mark far out, and the centre too.", "Densities of states are of both spins, and are converged to about 5%, except beside narrow peaks and in dips. Those at the Fermi level are averaged over about 0.1 eV, so beside a steep edge they take in its tail.", "The rest of the states lies in shells that aren't named, such as most elements' outer s, or in no orbital, as between the atoms. Most metals' empty p shells aren't projected on, so their neighbours' counts and shares take in part of that weight.", "These states are calculated without spin–orbit coupling, which would split In 5p."], "caution": "The crystal's structure or ground state is in some doubt; see the notes after the results.", "values": {"filled_shells": {"In 5s": {"electrons_per_atom": 1.3, "centre_eV": -5.02, "lower_mark_eV": -8.6, "upper_mark_eV": -1.2}, "In 5p": {"electrons_per_atom": 2.0, "centre_eV": -3.4, "lower_mark_eV": -7.6, "upper_mark_eV": -0.6}, "Ga 4s": {"electrons_per_atom": 1.4, "centre_eV": -5.79, "lower_mark_eV": -9.0, "upper_mark_eV": -1.5}, "Ga 4p": {"electrons_per_atom": 2.4, "centre_eV": -3.07, "lower_mark_eV": -7.2, "upper_mark_eV": -0.6}}, "states_at_the_fermi_level_per_eV_per_atom": 0.4, "mean_states_per_eV_per_atom_in_ranges_from_the_fermi_level": {"−1.5 to 0 eV": 0.4, "−0.3 to 0 eV": 0.37, "0 to 0.3 eV": 0.4, "0 to 1.5 eV": 0.44}, "shares_at_the_fermi_level_percent": {"In 5p": 56, "In 5s": 20, "Ga 4p": 10, "Ga 4s": 3, "the rest": 12}, "states_at_the_fermi_level_per_eV_per_atom_of_its_element": {"In 5s": 0.12, "In 5p": 0.34, "Ga 4s": 0.1, "Ga 4p": 0.35}}, "structure": {"cell": {"a": 16.215, "b": 3.173, "c": 9.98, "beta": 121.41}, "sites": [["Mg", "4i", 0.3587, 0, 0.7262], ["In", "4i", 0.025, 0, 0.7007], ["In", "4i", 0.1907, 0, 0.0513], ["In", "4i", 0.3425, 0, 0.4078], ["Ga", "2a", 0, 0, 0]], "relaxed_in": "r²SCAN", "starting_structure": "a calculated one from the Alexandria database"}, "ground_state": {"method": "r²SCAN", "program": "our DFT code", "energy_above_hull_meV_per_atom": 62, "magnetic_order": "none"}, "notes_on_the_results": {"notes": ["Within 1.5 eV of the Fermi level the density of states, per eV and atom and averaged over about 0.1 eV, is highest (0.48) at +1.40 eV. Within 1.5 eV of the Fermi level it is lowest (0.36) at −0.10 eV.", "The remaining notes are on the crystal's structure and ground state.", "Another structure of this formula, one from Alexandria in space group P-1, lies 13 meV per atom below the crystal."]}, "run_times": {"this_property": ["Our DFT code, r²SCAN single point with density of states (9 atoms, 12×12×12 k-mesh, 22×22×22 k-mesh for the density of states): 2.3 min on 16 vCPUs (AMD EPYC)."]}}